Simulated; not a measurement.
{"title": "NH₃(g) → NH₂* + H*, at two bonded surface atoms (bare C and bare C) on otherwise H-covered diamond(110)", "sort": "dissociative adsorption", "process": "epitaxy on diamond from the vapour, or its doping, pretreatment or contamination", "equation": "NH₃(g) → NH₂* + H*", "surface": "H-covered diamond(110): unreconstructed. Each dangling bond bears H, except at the reacting site. The site is two bonded surface atoms (C and C), which are bare. What it costs to uncover a site isn't counted. In the equation, * marks a group on the surface.", "molecules": ["ammonia"], "series": [{"series": "dissociative adsorption, as the crystal changes (reaction: NH₃(g) → NH₂* + H*; face: (110); cover of the other sites: H; site: two bonded surface atoms)", "what_changes": "the crystal", "here": "diamond, at two bonded surface atoms (bare C and bare C)"}, {"series": "dissociative adsorption, as the face changes (reaction: NH₃(g) → NH₂* + H*; crystal: diamond; cover of the other sites: H)", "what_changes": "the face", "here": "(110), at two bonded surface atoms (bare C and bare C)"}, {"series": "dissociative adsorption, as the reaction changes (crystal: diamond; face: (110); cover of the other sites: H; at two bonded surface atoms (bare C and bare C))", "what_changes": "the reaction", "here": "NH₃(g) → NH₂* + H*"}], "method": {"slab": "The slab has 4 atomic layers, and was built at the bulk's r²SCAN+rVV10 lattice constants. Its lowest layer is held, as is the underside's ending of H. The top's reconstruction and cover were chosen, and weren't tested against others. For this record DFT relaxed all but the 48 held atoms of the slab's 142 (C₉₆H₄₆), in a periodic cell of 10.06 by 10.67 Å at 90° (1.07 nm²) that is 22.5 Å high.", "dft": "Plane-wave PAW DFT in our DFT code, with a cutoff of 510 eV (around which the plane waves fade out), a 2×2 mesh of k-points shifted from Γ by 0.5 and 0.5 of a step, Gaussian smearing of 0.02 eV and a dipole correction. Each gas is one molecule in a box, at the same cutoff. Structures were converged on r²SCAN+rVV10's own forces, to 0.03 eV/Å unless a doubt says otherwise, by our optimiser, in which a learned potential only chooses the next point. Each energy is then a single point with a search for lower electronic states, magnetic ones included. The values in HSE06-D3(BJ), rev-vdW-DF2, RPBE and ωB97M-V are such single points on r²SCAN+rVV10's structures, and not those methods' own minima or saddles. RPBE has no dispersion term, so can put a state that dispersion binds, as it does a large adsorbed molecule, far too high.", "search": "Paths were searched with the potential PET-MAD (PET-MAD-S 1.6, learned from r²SCAN without spin), with D3(BJ) added. From 2 choices of reacting atoms it relaxed 104 poses with the bonds half made, tried to climb from 10 of them to saddles, and drove the bonds from 10 other starts, and found 20 paths, repeats included. One of the lowest paths was then tried in DFT. Each saddle has a negative curvature in DFT, and was followed down on both sides. A lower path, or another reaction altogether, may exist. Any barrier between the gas and the path's start wasn't searched for in DFT.", "zero_point_terms": "They are harmonic, from the vibrations of 12 atoms at and around the reacting bonds, with all the others held. Each is for r²SCAN+rVV10's own states, and needn't suit a method whose value is between others."}, "known_errors": ["This sort of step missed our check against measurements. Against 3 measured activation energies of hydrides' and HCl's sticking on Si(001) and Ge(001), with zero-point terms added and the lowest of our mechanisms for each, r²SCAN+rVV10 was off by 0.33 eV on average (98% of their mean size), and too low in each. On the same structures the error was 0.26 eV (77%) in HSE06-D3(BJ), 0.21 eV (62%) in rev-vdW-DF2, 0.19 eV (57%) in RPBE. An apparent activation energy of sticking is only a rough measure of the saddle's energy from the gas.", "In 94 random steps of this kind, a second search with two to four times the tries found a path more than 0.1 eV lower, or one with no barrier, in 6, where barriers averaged 1.0 eV. Six slower ones hadn't ended, and neither search can find a mechanism that wasn't among its routes.", "On our structures, mostly of non-metals, VASP's single points repeated 133 of r²SCAN+rVV10's barriers to 0.008 eV on average (1% of their mean size), and 159 reaction energies to 0.012 eV (1%). A finer k-mesh moved such values by under 0.01 eV on average (under 1%), and by 0.17 eV at most.", "Energies are electronic ones, extrapolated to no smearing, with no zero-point, thermal or entropy terms and no spin–orbit coupling. They hold for this slab and coverage, and the slab's size wasn't varied for this case."], "reacting_bonds": {"site_and_mechanism": "NH₂ goes to a surface C atom and H to the other", "bonds_to_form": ["N143–C6", "H144–C11"], "bonds_to_break": ["N143–H144"]}, "outcome": "One saddle was found on the path.", "values": [{"quantity": "barrier", "definition": "The energy of the saddle less that of the path's start.", "eV": {"r²SCAN+rVV10": 1.2, "HSE06-D3(BJ)": 1.16, "rev-vdW-DF2": 1.1, "RPBE": 1.54, "ωB97M-V": 1.05}, "agreement": "The slab's 4 methods with dispersion span 0.15 eV, or 12% of r²SCAN+rVV10's value.", "zero_point_term_to_add_eV": {"r²SCAN+rVV10": 0.07}}, {"quantity": "saddle's energy from the gas", "definition": "The energy of the saddle less that of the reactants apart. It's negative where the saddle lies below the gas's level.", "eV": {"r²SCAN+rVV10": 0.95, "HSE06-D3(BJ)": 0.92, "rev-vdW-DF2": 0.86, "RPBE": 1.55, "ωB97M-V": 0.8}, "agreement": "The slab's 4 methods with dispersion agree on the sign, and span 0.15 eV, or 16% of r²SCAN+rVV10's value. RPBE, without dispersion, has the same sign as r²SCAN+rVV10.", "zero_point_term_to_add_eV": {"r²SCAN+rVV10": 0.11}}, {"quantity": "reverse barrier", "definition": "The energy of the saddle less that of the path's end.", "eV": {"r²SCAN+rVV10": 2.92, "HSE06-D3(BJ)": 3.06, "rev-vdW-DF2": 2.73, "RPBE": 2.72, "ωB97M-V": 3.12}, "agreement": "The slab's 4 methods with dispersion span 0.39 eV, or 13% of r²SCAN+rVV10's value.", "zero_point_term_to_add_eV": {"r²SCAN+rVV10": -0.12}}, {"quantity": "adsorption energy", "definition": "The energy of the path's start less that of the reactants apart. It's negative where the gas binds, before it reacts. Only places near the reacting sites were searched.", "eV": {"r²SCAN+rVV10": -0.25, "HSE06-D3(BJ)": -0.24, "rev-vdW-DF2": -0.23, "RPBE": 0.01, "ωB97M-V": -0.25}, "agreement": "The slab's 4 methods with dispersion agree on the sign, and span 0.02 eV, or 8% of r²SCAN+rVV10's value.", "zero_point_term_to_add_eV": {"r²SCAN+rVV10": 0.03}}, {"quantity": "reaction energy", "definition": "The energy of the path's end less that of the reactants apart. It's negative where the step releases energy. The product is the minimum in which this path ends, and may not be the lowest.", "eV": {"r²SCAN+rVV10": -1.96, "HSE06-D3(BJ)": -2.14, "rev-vdW-DF2": -1.87, "RPBE": -1.17, "ωB97M-V": -2.31}, "agreement": "The slab's 4 methods with dispersion agree on the sign, and span 0.44 eV, or 22% of r²SCAN+rVV10's value. RPBE, without dispersion, has the same sign as r²SCAN+rVV10.", "zero_point_term_to_add_eV": {"r²SCAN+rVV10": 0.22}}, {"quantity": "reaction energy to the lowest product found", "definition": "The same equation's energy, to the lowest product of a separate search over sites and conformers, which a learned potential proposed and DFT relaxed. No path to that product was calculated. This case's series take this value. Its route or site, before it relaxed: NH₂ goes to a surface C atom and H to the other. In it C6 is bonded to N143, C11, C10 and C30; C11 is bonded to H144, C35, C6 and C7; N143 is bonded to H145, H146 and C6; H144 is bonded to C11.", "eV": {"r²SCAN+rVV10": -2.11, "HSE06-D3(BJ)": -2.29, "rev-vdW-DF2": -2.02, "RPBE": -1.31, "ωB97M-V": -2.47}, "agreement": "The slab's 4 methods with dispersion agree on the sign, and span 0.45 eV, or 21% of r²SCAN+rVV10's value. RPBE, without dispersion, has the same sign as r²SCAN+rVV10."}], "rate_constants": {"about": "log₁₀ of rates in s⁻¹ over one saddle at one site, by harmonic transition-state theory. Each takes its method's energies, and r²SCAN+rVV10's quantum vibrations of the atoms that the zero-point terms cover, with those under 50 cm⁻¹ raised to that. The spread is that of the methods with dispersion. It isn't the whole error, since tunnelling, other paths, anharmonic motion and the other atoms' entropy are left out. None is given where a barrier is too low for the theory, or from a molecule that the method binds by under 3kT. They haven't been checked against measurements, and aren't rates of growth or etching.", "tables": [{"of": "From the gas over the saddle. It's for a free site and an ideal gas at 1 Torr, and holds while adsorbed molecules mostly desorb again. None is given where they would mostly fill the site.", "rates": [{"celsius": 700, "log10_per_second": {"r²SCAN+rVV10": -3.7, "HSE06-D3(BJ)": -3.5, "rev-vdW-DF2": -3.2, "RPBE": -6.7, "ωB97M-V": -2.9}, "spread_in_decades": 0.8}, {"celsius": 900, "log10_per_second": {"r²SCAN+rVV10": -2.7, "HSE06-D3(BJ)": -2.5, "rev-vdW-DF2": -2.3, "RPBE": -5.2, "ωB97M-V": -2.0}, "spread_in_decades": 0.7}, {"celsius": 1100, "log10_per_second": {"r²SCAN+rVV10": -2.0, "HSE06-D3(BJ)": -1.8, "rev-vdW-DF2": -1.6, "RPBE": -4.1, "ωB97M-V": -1.4}, "spread_in_decades": 0.6}]}, {"of": "Backwards from the path's end over the saddle.", "rates": [{"celsius": 700, "log10_per_second": {"r²SCAN+rVV10": -1.1, "HSE06-D3(BJ)": -1.9, "rev-vdW-DF2": -0.2, "RPBE": -0.1, "ωB97M-V": -2.2}, "spread_in_decades": 2.0}, {"celsius": 900, "log10_per_second": {"r²SCAN+rVV10": 1.4, "HSE06-D3(BJ)": 0.7, "rev-vdW-DF2": 2.2, "RPBE": 2.2, "ωB97M-V": 0.5}, "spread_in_decades": 1.7}, {"celsius": 1100, "log10_per_second": {"r²SCAN+rVV10": 3.2, "HSE06-D3(BJ)": 2.6, "rev-vdW-DF2": 3.8, "RPBE": 3.9, "ωB97M-V": 2.5}, "spread_in_decades": 1.3}]}]}, "states": {"about": "All of these are r²SCAN+rVV10's, unless a key names another method. An atom's number is its place in the cell, and a bonded neighbour is any atom within about 1.3 times the sum of the covalent radii, which at a saddle can be a mere contact. Energies count from the surface before the step, with any arriving gas far away. An imaginary wavenumber is from DFT's curvature along a direction that the optimiser's model gave, so its size is a lower limit. Stiff vibrations are the harmonic ones above 1300 cm⁻¹, of the atoms around the reacting bonds alone. Atoms' moments are Hirshfeld's. A slab's gap and edges are those of the whole thin slab at its k-points, surface states and underside included, so they aren't the material's own. Those points omit Γ, so they can overstate even the slab's gap, and serve only to compare states. Where a molecule has no bound empty level, its LUMO is a state of its box. The dipole is the whole cell's, and is positive where its positive end is on top.", "in_order": [{"state": "the surface before the step", "is": "a minimum", "stiff_vibrations_per_cm": [1325, 1381, 3054, 3054], "bonded_neighbours_Å": {"C6": "C11 1.41, C10 1.49, C30 1.51", "C11": "C6 1.41, C7 1.49, C35 1.51"}, "bader_charges_e": {"C6": -0.09, "C11": -0.09}, "moments_muB": {"cell": 0.0, "C6": -0.39, "C11": 0.39}, "gap_eV": {"r²SCAN+rVV10": 2.41, "HSE06-D3(BJ)": 3.13}, "band_edges_from_the_vacuum_eV": {"r²SCAN+rVV10": {"highest_filled": -3.79, "lowest_empty": -1.38}, "HSE06-D3(BJ)": {"highest_filled": -4.22, "lowest_empty": -1.09}}, "dipole_e_Å": -0.17}, {"state": "the arriving gas", "is": "a molecule of NH₃", "lengths_Å": {"N143–H144": 1.01}, "stiff_vibrations_per_cm": [1670, 1671, 3473, 3592, 3595], "bonded_neighbours_Å": {"N143": "H144 1.01, H145 1.01, H146 1.01", "H144": "N143 1.01"}, "bader_charges_e": {"N143": -1.05, "H144": 0.35}, "homo_lumo_gap_eV": {"r²SCAN+rVV10": 6.23, "HSE06-D3(BJ)": 6.76}}, {"state": "the path's start", "is": "a minimum", "energy_eV": -0.25, "lengths_Å": {"N143–C6": 3.31, "H144–C11": 2.91, "N143–H144": 1.02}, "bonded_neighbours_Å": {"C6": "C11 1.41, C10 1.49, C30 1.51", "C11": "C6 1.41, C7 1.49, C35 1.51", "N143": "H146 1.01, H145 1.01, H144 1.02", "H144": "N143 1.02"}, "bader_charges_e": {"C6": -0.1, "C11": -0.1, "N143": -1.08, "H144": 0.37, "sum over the atoms from the gas": -0.02}, "moments_muB": {"cell": 0.0, "C11": 0.38, "C6": -0.36}, "gap_eV": {"r²SCAN+rVV10": 2.26, "HSE06-D3(BJ)": 2.99}, "dipole_e_Å": -0.17}, {"state": "the saddle", "is": "a saddle", "energy_eV": 0.95, "lengths_Å": {"N143–C6": 1.83, "H144–C11": 2.08, "N143–H144": 1.04}, "angles_deg": {"H144–N143–C6": 88, "N143–H144–C11": 101}, "imaginary_wavenumber_per_cm": 360, "bonded_neighbours_Å": {"C6": "C11 1.46, C10 1.51, C30 1.54, N143 1.83", "C11": "C6 1.46, C7 1.52, C35 1.52", "N143": "H145 1.02, H146 1.02, H144 1.04, C6 1.83", "H144": "N143 1.04"}, "bader_charges_e": {"C6": 0.05, "C11": -0.2, "N143": -1.01, "H144": 0.43, "sum over the atoms from the gas": 0.2}, "gap_eV": {"r²SCAN+rVV10": 1.58, "HSE06-D3(BJ)": 1.98}, "dipole_e_Å": 0.14}, {"state": "the path's end", "is": "a minimum", "energy_eV": -1.96, "lengths_Å": {"N143–C6": 1.48, "H144–C11": 1.09, "N143–H144": 2.36}, "bonded_neighbours_Å": {"C6": "N143 1.48, C10 1.52, C11 1.52, C30 1.60", "C11": "H144 1.09, C35 1.52, C7 1.52, C6 1.52", "N143": "H145 1.00, H146 1.01, C6 1.48", "H144": "C11 1.09"}, "bader_charges_e": {"C6": 0.32, "C11": 0.04, "N143": -1.05, "H144": -0.02, "sum over the atoms from the gas": -0.38}, "gap_eV": {"r²SCAN+rVV10": 3.38, "HSE06-D3(BJ)": 3.87}, "dipole_e_Å": -0.11}]}, "structures": {"about": "Positions in Å of the reacting groups and the atoms that hold them, with the vacuum along +z. The slab is periodic in its plane, so two bonded atoms may be printed a cell apart. The minima and saddles are r²SCAN+rVV10's.", "the path's start": "C6 3.79 2.76 10.52; C7 6.28 2.68 10.60; C10 2.53 3.54 10.60; C11 5.01 3.47 10.52; C30 3.78 1.74 9.40; C35 5.03 4.48 9.40; N143 3.28 1.96 13.69; H144 3.66 2.25 12.79; H145 3.89 1.24 14.04; H146 3.39 2.76 14.31", "the saddle": "C6 3.80 2.78 10.57; C7 6.27 2.70 10.61; C10 2.51 3.56 10.60; C11 5.03 3.57 10.64; C30 3.78 1.75 9.43; C35 5.03 4.46 9.40; N143 3.75 2.25 12.32; H144 4.38 3.04 12.54; H145 4.13 1.36 12.62; H146 2.82 2.37 12.72", "the path's end": "C6 3.77 2.74 10.72; C7 6.29 2.69 10.61; C10 2.50 3.57 10.61; C11 5.04 3.57 10.61; C30 3.77 1.77 9.44; C35 5.03 4.45 9.38; N143 3.75 2.31 12.14; H144 5.07 4.18 11.51; H145 4.36 1.56 12.39; H146 2.82 2.07 12.45"}, "run_times": ["relaxations with the learned potential PET-MAD and D3(BJ) (142 atoms): 33 s on 8 vCPUs (Intel Xeon).", "search for the step's paths with the learned potential PET-MAD and D3(BJ) (146 atoms): 2,998 s on 16 vCPUs (AMD EPYC).", "r²SCAN+rVV10 relaxation in our DFT code, with the learned potential PET-MAD choosing the steps, 7 runs (142 to 146 atoms): 45 to 269 s each on 16 vCPUs (AMD EPYC, Intel Xeon).", "r²SCAN+rVV10 single point in our DFT code, with a search for lower electronic states, 10 runs (142 to 146 atoms): 83 to 449 s each on 16 vCPUs (AMD EPYC, AMD EPYC 9755, Intel Xeon, Intel Xeon 6975P-C, Intel Xeon Platinum 8488C).", "r²SCAN+rVV10 relaxation of a molecule in our DFT code, with the learned potential PET-MAD choosing the steps (4 atoms): 12 s on 8 vCPUs (AMD EPYC).", "r²SCAN+rVV10 single point of a molecule in our DFT code, with a search for lower electronic states (4 atoms): 13 s on 8 vCPUs (AMD EPYC).", "r²SCAN+rVV10 search for saddles and their ends in our DFT code, with the learned potential PET-MAD choosing the steps (146 atoms): 1,507 s on 16 vCPUs (AMD EPYC).", "search for the lowest product with the learned potential PET-MAD and D3(BJ) (146 atoms): 488 s on 16 vCPUs (AMD EPYC).", "rev-vdW-DF2 single point in our DFT code, with a search for lower electronic states, 2 runs (142 to 146 atoms): 113 to 158 s each on 16 vCPUs (Intel Xeon 6975P-C, Intel Xeon Platinum 8259CL).", "RPBE single point in our DFT code, with a search for lower electronic states, 2 runs (142 to 146 atoms): 65 to 189 s each on 16 vCPUs (AMD EPYC 9755, Intel Xeon 6975P-C).", "HSE06-D3(BJ) single point in our DFT code, with a search for lower electronic states, 2 runs (142 to 146 atoms): 18 to 58 s each on one H100.", "ωB97M-V single point in our DFT code, with a search for lower electronic states, 2 runs (142 to 146 atoms): 29 to 57 s each on one H100.", "rev-vdW-DF2 single point of a molecule in our DFT code, with a search for lower electronic states (4 atoms): 10 s on 8 vCPUs (AMD EPYC).", "RPBE single point of a molecule in our DFT code, with a search for lower electronic states (4 atoms): 6 s on 8 vCPUs (AMD EPYC).", "HSE06-D3(BJ) single point of a molecule in our DFT code, with a search for lower electronic states (4 atoms): 11 s on 8 vCPUs (AMD EPYC).", "ωB97M-V single point of a molecule in our DFT code, with a search for lower electronic states (4 atoms): 32 s on 8 vCPUs (AMD EPYC).", "rev-vdW-DF2 single points on 3 structures in our DFT code, with a search for lower electronic states (146 atoms): 482 s on 16 vCPUs (Intel Xeon).", "RPBE single points on 3 structures in our DFT code, with a search for lower electronic states (146 atoms): 303 s on 16 vCPUs (AMD EPYC 9755).", "HSE06-D3(BJ) single points on 3 structures in our DFT code, with a search for lower electronic states (146 atoms): 63 s on one H100.", "ωB97M-V single points on 3 structures in our DFT code, with a search for lower electronic states (146 atoms): 115 s on one H100.", "r²SCAN+rVV10 force constants by finite differences in our DFT code, 4 runs (142 to 146 atoms): 686 to 4,860 s each on 16 vCPUs (Intel Xeon, Intel Xeon 6975P-C).", "r²SCAN+rVV10 force constants by finite differences in our DFT code (4 atoms): 40 s on 8 vCPUs (AMD EPYC)."]}